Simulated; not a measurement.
{"formula": "Sr2PuZrN4", "space_group": "P2/m", "property": "magnetic ground state among collinear orders", "method": {"name": "r²SCAN", "program": "dft", "known_error": "On compounds of Ce, Yb and the actinides in our tests, it told rightly whether a magnet has a net moment or is an antiferromagnet in 29 of 41, and gave moments to 30 of 43 that have no magnetic order."}, "notes": ["The moments are spins alone, and a site's is that within a sphere whose radius is about 0.4 of its atom's shortest bond.", "A label such as N1 counts that element's sites, in the structure's order.", "The values with spin–orbit coupling rest on a further run, with no atom moved and the spins started along c. All the others leave it out. A small change in an actinide's spin doesn't show that the coupling matters little.", "A partly filled 5f shell has several states in r²SCAN, and a calculation can end in one that is up to 0.1 eV per atom above the lowest, with another gap and another ranking of the magnetic orders. In our tests, r²SCAN's volumes for metals with moments on plutonium ran from 6% too small to 10% too large.", "The moments on plutonium are the spins alone, without the orbital moment, which opposes the spin and is usually as large or larger. The real moments on plutonium, and their order, may be quite different, and in many such metals they vanish.", "r²SCAN can give a metal moments that are too large, or that the real one lacks, and can choose the wrong order."], "caution": "Some of these results are doubtful; see the notes after them.", "values": {"magnetic_order": "ferromagnetic", "kind_of_order_is_decided_in_this_method": false, "net_moment_μB_per_formula_unit": 4.0, "magnetisation_T": 0.38, "site_moments_μB": {"Pu": 3.68, "N1": -0.12, "N2": -0.06}, "with_spin_orbit": {"sizes_of_spin_moments_μB": {"Pu": 3.46}, "net_spin_moment_μB_per_formula_unit": 3.84}, "without_it_on_the_same_k_points": {"sizes_of_spin_moments_μB": {"Pu": 3.68}, "net_spin_moment_μB_per_formula_unit": 4.0}, "list_of_orders": [{"order": "parallel spins", "energy_meV_per_magnetic_atom": 0}, {"order": "spins opposed in none of the Pu–Pu pairs at 3.48 Å, all at 6.02 Å and none at 6.25 Å", "energy_meV_per_magnetic_atom": 2.9}, {"order": "spins opposed in none of the Pu–Pu pairs at 3.48 Å, none at 6.02 Å and all at 6.25 Å", "energy_meV_per_magnetic_atom": 3.1}, {"order": "spins opposed in none of the Pu–Pu pairs at 3.48 Å, all at 6.02 Å and all at 6.25 Å", "energy_meV_per_magnetic_atom": 5.5}, {"order": "spins opposed in all of the Pu–Pu pairs at 3.48 Å, all at 6.02 Å and all at 6.25 Å", "energy_meV_per_magnetic_atom": 31}]}, "structure": {"cell": {"a": 6.021, "b": 3.48, "c": 6.247, "beta": 108.56}, "sites": [["Sr", "1a", 0, 0, 0], ["Sr", "1e", 0.5, 0.5, 0], ["Pu", "1f", 0, 0.5, 0.5], ["Zr", "1g", 0.5, 0, 0.5], ["N", "2m", 0.2435, 0, 0.7004], ["N", "2n", 0.2727, 0.5, 0.2987]], "relaxed_in": "r²SCAN", "starting_structure": "a calculated one from the Alexandria database"}, "ground_state": {"method": "r²SCAN", "program": "dft", "energy_above_hull_meV_per_atom": 19}, "notes_on_the_results": {"notes": ["By their coarse meshes of k-points, the list's energies can be several meV off.", "The magnetic order is undecided, since the lowest states are too close to rank with confidence. One of them has opposed spins and no net moment, and the values are for another.", "This is the lowest state found from ten collinear starts. The list's distances and energies, per Pu, are from rougher runs with fewer k-points, on the structure relaxed from parallel spins. With the full k-points, and relaxed only where that promised a gain, the best other state lies 2.6 meV per Pu higher. The gap depends on the order: in r²SCAN and on the same k-points, another state, with opposed spins and no net moment, has a gap of 0.28 eV. The list leaves out further states, from +31 up.", "It is a half-metal, with its gap in the minority spin. DFT can miss strong correlation in the 5f bands of plutonium, so the real states at the Fermi level may be quite different.", "The ground state's bands, in r²SCAN, touch or overlap only slightly, and that functional can close a real gap."]}}